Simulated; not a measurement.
{"series": "H on Sb's site in different crystals", "what_changes": "the host, in order of its band gap", "about": "These values are gathered from the members' own records, and the series may have further members that aren't given here. A pair of members is compared in the methods that have both. The methods disagree on it if two put it in opposite orders, each by more than any stated margin, and it's otherwise too close to tell if one is within that margin. Signs are counted likewise. A percentage is null where the mean size is within the margin. Agreement between methods doesn't show that they're right.", "quantities": [{"quantity": "the donor level, at which it stops being positive, in eV below the conduction-band bottom", "methods_and_checks": ["Each member is one guest atom in a supercell at one k-point, corrected for the cell's size, and usually by a larger cell in r²SCAN, which in narrow gaps has four. With VASP its structures were searched for in PBEsol and relaxed in r²SCAN, with rVV10 where that is named. The hybrids HSE06 and DD-RSH-CAM, in our DFT code, start mainly from those and from each other's, and r²SCAN's levels are set against HSE06's band edges, so the three aren't independent. Spin–orbit coupling is left out. Where an element has several sites, members may be on different ones. A value that isn't settled is left out, and the members' own records have further doubts. On 104 measured levels r²SCAN was 14% of the gap off on average, which passed our mark. It missed on 3d metals on a site and in Ge. On 105 measured levels HSE06 was 13% of the gap off on average, which passed our mark. It missed on 3d metals on a site, on interstitials and in Ge. On 98 measured levels DD-RSH-CAM was 16% of the gap off on average, which passed our mark. It missed on 3d metals on a site, on interstitials, in Ge, on single acceptors, on interstitial hydrogen and on 3d metals. The tests of the method as it's run here weren't blind: the calculation, and our rules for which values count, were refined after results on those cases had been seen, though nothing was fitted to them. In earlier blind tests against measurement, all three passed our mark on hydrogen and missed it on single donors, and r²SCAN passed it on 3d metals and missed it on single acceptors. A level in the gap is never negative, so the tally of signs says nothing here."], "members": [{"member": "InSb (F-43m)", "note": "It is (+2/0) in r²SCAN+rVV10. It isn't settled in HSE06 and DD-RSH-CAM.", "r²SCAN+rVV10": 0.18}, {"member": "GaSb (F-43m)", "note": "It is (+2/0) in each method.", "r²SCAN+rVV10": 0.81, "HSE06": 0.72, "DD-RSH-CAM": 0.96}, {"member": "GaAlSb2 (P-4m2)", "note": "It is (+2/0) in each method.", "r²SCAN+rVV10": 0.83, "HSE06": 0.8, "DD-RSH-CAM": 0.93}, {"member": "Al2SbAs (P-4m2)", "note": "It is (+2/0) in each method.", "r²SCAN+rVV10": 1.1, "HSE06": 1.08, "DD-RSH-CAM": 1.15}, {"member": "Al4Sb3As (P-43m)", "note": "It is (+2/0) in each method.", "r²SCAN+rVV10": 1.11, "HSE06": 1.09, "DD-RSH-CAM": 1.14}, {"member": "Al8SbAs7 (F-43m)", "note": "It is (+2/0) in each method.", "r²SCAN": 1.0, "HSE06": 1.03, "DD-RSH-CAM": 1.11}, {"member": "AlSb (F-43m)", "note": "It is (+2/0) in each method.", "r²SCAN+rVV10": 1.3, "HSE06": 1.27, "DD-RSH-CAM": 1.32}], "agreement": {"margin": 0.05, "all methods": {"on_each_member's_sign": {"agree": 6, "disagree": 0}, "on_each_pair's_order": {"agree": 11, "disagree": 0, "too_close_to_tell": 4}}, "HSE06 against r²SCAN+rVV10": {"on_each_member's_sign": {"agree": 5, "disagree": 0}, "on_each_pair's_order": {"agree": 8, "disagree": 0, "too_close_to_tell": 2}, "mean_difference": -0.038, "mean_absolute_difference_as_percent_of_the_mean_size": 3.7, "mean_absolute_difference_in_changes_between_members_as_percent_of_their_mean_size": 11.9}, "DD-RSH-CAM against r²SCAN+rVV10": {"on_each_member's_sign": {"agree": 5, "disagree": 0}, "on_each_pair's_order": {"agree": 8, "disagree": 0, "too_close_to_tell": 2}, "mean_difference": 0.07, "mean_absolute_difference_as_percent_of_the_mean_size": 6.8, "mean_absolute_difference_in_changes_between_members_as_percent_of_their_mean_size": 26.2}}}, {"quantity": "the acceptor level, at which it turns negative, in eV above the valence-band top", "methods_and_checks": ["Each member is one guest atom in a supercell at one k-point, corrected for the cell's size, and usually by a larger cell in r²SCAN, which in narrow gaps has four. With VASP its structures were searched for in PBEsol and relaxed in r²SCAN, with rVV10 where that is named. The hybrids HSE06 and DD-RSH-CAM, in our DFT code, start mainly from those and from each other's, and r²SCAN's levels are set against HSE06's band edges, so the three aren't independent. Spin–orbit coupling is left out. Where an element has several sites, members may be on different ones. A value that isn't settled is left out, and the members' own records have further doubts. On 104 measured levels r²SCAN was 14% of the gap off on average, which passed our mark. It missed on 3d metals on a site and in Ge. On 105 measured levels HSE06 was 13% of the gap off on average, which passed our mark. It missed on 3d metals on a site, on interstitials and in Ge. On 98 measured levels DD-RSH-CAM was 16% of the gap off on average, which passed our mark. It missed on 3d metals on a site, on interstitials, in Ge, on single acceptors, on interstitial hydrogen and on 3d metals. The tests of the method as it's run here weren't blind: the calculation, and our rules for which values count, were refined after results on those cases had been seen, though nothing was fitted to them. In earlier blind tests against measurement, all three passed our mark on hydrogen and missed it on single donors, and r²SCAN passed it on 3d metals and missed it on single acceptors. A level in the gap is never negative, so the tally of signs says nothing here."], "members": [{"member": "InSb (F-43m)", "note": "None is counted, though there may be one, in r²SCAN+rVV10. It isn't settled in HSE06 and DD-RSH-CAM."}, {"member": "GaSb (F-43m)", "note": "It is (0/−2) in each method.", "r²SCAN+rVV10": 0.37, "HSE06": 0.38, "DD-RSH-CAM": 0.39}, {"member": "GaAlSb2 (P-4m2)", "note": "It is (0/−2) in r²SCAN+rVV10 and HSE06.", "r²SCAN+rVV10": 0.68, "HSE06": 0.66, "DD-RSH-CAM": 0.64}, {"member": "Al2SbAs (P-4m2)", "note": "None was found in each method."}, {"member": "Al4Sb3As (P-43m)", "note": "It is (0/−2) in HSE06 and DD-RSH-CAM.", "r²SCAN+rVV10": 1.24, "HSE06": 1.22, "DD-RSH-CAM": 1.23}, {"member": "Al8SbAs7 (F-43m)", "note": "It is (0/−2) in HSE06 and DD-RSH-CAM. None was found in r²SCAN.", "HSE06": 1.64, "DD-RSH-CAM": 1.71}, {"member": "AlSb (F-43m)", "note": "It is (0/−2) in HSE06 and DD-RSH-CAM.", "r²SCAN+rVV10": 0.96, "HSE06": 0.96, "DD-RSH-CAM": 0.98}], "agreement": {"margin": 0.05, "all methods": {"on_each_member's_sign": {"agree": 5, "disagree": 0}, "on_each_pair's_order": {"agree": 10, "disagree": 0}}, "DD-RSH-CAM against HSE06": {"on_each_member's_sign": {"agree": 5, "disagree": 0}, "on_each_pair's_order": {"agree": 10, "disagree": 0}, "mean_difference": 0.018, "mean_absolute_difference_as_percent_of_the_mean_size": 2.7, "mean_absolute_difference_in_changes_between_members_as_percent_of_their_mean_size": 6.2}, "r²SCAN+rVV10 against HSE06": {"on_each_member's_sign": {"agree": 4, "disagree": 0}, "on_each_pair's_order": {"agree": 6, "disagree": 0}, "mean_difference": 0.0075, "mean_absolute_difference_as_percent_of_the_mean_size": 1.6, "mean_absolute_difference_in_changes_between_members_as_percent_of_their_mean_size": 3.9}}}, {"quantity": "formation energy from the elements at 0 K, with the Fermi level in mid-gap, in eV", "methods_and_checks": ["The guest comes from its element at 0 K, and any atom that it replaces returns to its own, so no compound limits their chemical potentials. The Fermi level is in the middle of HSE06's gap, and each method has its own lowest charge there. The elements have r²SCAN's structures and magnetic orders in each method, but for weak moments and moves worth under 0.05 eV, and any change that r²SCAN found in a larger supercell is added in each. Unless it's noted otherwise, the r²SCAN and rev-vdW-DF2 values are VASP's, shifted by our DFT code's difference from it on single points in r²SCAN. The HSE06 value comes from the same code and supercells as its levels, with no dispersion forces. The rev-vdW-DF2 value comes from single points in VASP on r²SCAN's structures and spins, at each charge within 0.5 eV of the lowest in r²SCAN. HSE06's and rev-vdW-DF2's formation energies haven't been checked against measurements."], "members": [{"member": "InSb (F-43m)", "r²SCAN+rVV10": 2.59, "rev-vdW-DF2": 1.95}, {"member": "GaSb (F-43m)", "r²SCAN+rVV10": 2.79, "HSE06": 2.81, "rev-vdW-DF2": 2.02}, {"member": "GaAlSb2 (P-4m2)", "r²SCAN+rVV10": 2.95, "HSE06": 3.01, "rev-vdW-DF2": 2.27}, {"member": "Al2SbAs (P-4m2)", "r²SCAN+rVV10": 2.26, "HSE06": 2.31, "rev-vdW-DF2": 1.67}, {"member": "Al4Sb3As (P-43m)", "r²SCAN+rVV10": 2.8, "HSE06": 2.87, "rev-vdW-DF2": 2.18}, {"member": "Al8SbAs7 (F-43m)", "r²SCAN": 2.67, "HSE06": 2.73, "rev-vdW-DF2": 1.96}, {"member": "AlSb (F-43m)", "note": "The charge in mid-gap is 0 in r²SCAN+rVV10, 0 in HSE06, −1 in rev-vdW-DF2.", "r²SCAN+rVV10": 3.34, "HSE06": 3.4, "rev-vdW-DF2": 2.71}], "agreement": {"margin": 0.1, "all methods": {"on_each_member's_sign": {"agree": 7, "disagree": 0}, "on_each_pair's_order": {"agree": 16, "disagree": 0, "too_close_to_tell": 4}}, "r²SCAN+rVV10 against rev-vdW-DF2": {"on_each_member's_sign": {"agree": 6, "disagree": 0}, "on_each_pair's_order": {"agree": 12, "disagree": 0, "too_close_to_tell": 3}, "mean_difference": 0.655, "mean_absolute_difference_as_percent_of_the_mean_size": 30.7, "mean_absolute_difference_in_changes_between_members_as_percent_of_their_mean_size": 17.2}, "HSE06 against rev-vdW-DF2": {"on_each_member's_sign": {"agree": 6, "disagree": 0}, "on_each_pair's_order": {"agree": 12, "disagree": 0, "too_close_to_tell": 3}, "mean_difference": 0.72, "mean_absolute_difference_as_percent_of_the_mean_size": 33.7, "mean_absolute_difference_in_changes_between_members_as_percent_of_their_mean_size": 16.5}}}]}